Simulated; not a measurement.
{"formula": "GdCuAl3", "space_group": "I4mm", "property": "a calculation that gave no result", "of": {"calculation": "the Boltzmann equation for a magnet"}, "method": {"name": "An attempt at harmonic phonons and their coupling to each spin's electrons by linear response in PBEsol, without spin–orbit coupling, and then at the Boltzmann equation", "program": "dft"}, "notes": ["The remaining notes are on the crystal's structure and ground state.", "r²SCAN can choose the wrong magnetic order in a metal."], "caution": "The crystal's structure or ground state is in some doubt; see the notes after the results.", "structure": {"cell": {"a": 4.148, "c": 10.612}, "sites": [["Gd", "2a", 0, 0, 0], ["Cu", "2a", 0, 0, 0.3716], ["Al", "2a", 0, 0, 0.5925], ["Al", "4b", 0, 0.5, 0.2517]], "relaxed_in": "r²SCAN", "starting_structure": "a calculated one from the Materials Project"}, "ground_state": {"method": "r²SCAN", "program": "dft", "energy_above_hull_meV_per_atom": 0, "magnetic_order": "antiferromagnetic", "kind_of_order_is_decided_in_this_method": false}, "notes_on_the_results": {"notes": ["No value is given. Its electrons' response to the phonons didn't converge. For the linear response, the crystal was first relaxed again in PBEsol, where its volume is 1.5% smaller. The moments within its atoms' spheres are 2% below the ground state's. PBEsol treats the f electrons of Gd as ordinary band electrons, which is wrong where they are nearly localised.", "The remaining notes are on the crystal's structure and ground state.", "The magnetic order is undecided, since the lowest states are too close to rank with confidence."]}, "run_times": {"this_calculation": ["PBEsol single point (10 atoms, 60 k-points, spin-polarised): 12 s on 4 vCPUs (Intel Xeon).", "PBEsol single point (10 atoms, 480 k-points, spin-polarised): 9 s on 16 vCPUs (AMD EPYC).", "PBEsol relaxation (10 atoms, 240 k-points, spin-polarised, 5 steps): 24 s on 16 vCPUs (Intel Xeon).", "PBEsol DFPT electron–phonon coupling with its ground state and Boltzmann resistivity, with its SCF unconverged (10 atoms, 243 k-points, 9-point q-mesh, spin-polarised): 2.1 min on 60 vCPUs (Intel Xeon).", "Together these used 2.2 vCPU-hours."]}}